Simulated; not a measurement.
{"formula": "CaLaIr2Ga", "space_group": "Imm2", "property": "Mössbauer parameters", "of": {"nucleus": "193Ir"}, "method": {"name": "r²SCAN", "program": "dft", "known_error": "These runs use's own PAW data, which differ from the ground state's."}, "notes": ["Spin–orbit coupling is left out, which can move the gradients at and beside Ir. In our tests it moved some heavy elements' by next to nothing, and Bi's in Bi₂Se₃ by over half."], "structure": {"cell": {"a": 4.092, "b": 5.834, "c": 8.916}, "sites": [["Ca", "2a", 0, 0, 0], ["La", "2a", 0, 0, 0.3966], ["Ir", "4d", 0, 0.2611, 0.7023], ["Ga", "2b", 0, 0.5, 0.2025]], "relaxed_in": "r²SCAN", "starting_structure": "a guess, made by putting other elements into another crystal's structure, and relaxing or resizing it with learned potentials"}, "values": {"sites": {"Ir": {"isomer_shift_mm_per_s": 1.18, "quadrupole_splitting_mm_per_s": -6.3, "Vzz_1e21_V_per_m2": -38.2, "asymmetry": 0.66, "Vzz_axis": "towards a neighbouring Ir"}}}, "ground_state": {"method": "r²SCAN", "program": "dft", "energy_above_hull_meV_per_atom": 0, "magnetic_order": "none"}, "notes_on_the_results": {"notes": ["The parameters are for atoms at rest. Velocities are for the γ ray of 73 keV. The splitting has the sign of eQVzz, for the ground level's tabulated quadrupole moment Q of +751 mb (Stone, IAEA, INDC(NDS)-0833, 2021).", "By Löwdin's projections in the DFT code, Ir's d orbitals hold 8.16 electrons, and dxy + dx²−y² − (dxz + dyz)/2 − dz² is +0.10, with z along the axis of Vzz. These counts move charge from anions to cations, so they compare only between sites with like neighbours, and to about 0.03 electron. A positive imbalance makes Vzz more positive, but uneven p orbitals, which aren't counted, often outweigh it.", "The isomer shift is against Ir metal, from the density at the nucleus by a straight line that is fitted to the measured shifts of 7 sites. So few sites make the known error itself unsure, and five of them are complex ions, which we calculated in salts of our own choice."]}, "run_times": {"this_property": ["r²SCAN single point with electric field gradients (5 atoms, 3,645 k-points): 68 s on 4 vCPUs (Intel Xeon).", "r²SCAN single point with electric field gradients on a coarser k-mesh as a check (5 atoms, 1,728 k-points): 76 s on 4 vCPUs (Intel Xeon).", "r²SCAN single point (5 atoms, 864 k-points): 30 s on 4 vCPUs (AMD EPYC).", "Together these used 12 vCPU-minutes."]}}